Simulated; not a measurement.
{"formula": "LaYAgIn", "space_group": "F-43m", "property": "relaxed structure and formation energy", "method": {"name": "r²SCAN", "program": "dft", "known_error": "On alloys and other crystals with few anions or none in our tests, it missed measured formation enthalpies by 0.05 eV per atom and volumes by 1.5% on average. Its competing phases and elements may have used any of our builds. Put on one zero, their energies agreed within 0.13 meV per atom in nine of ten, but about one magnetic run in fifty ended in another state."}, "notes": ["A learned potential took the relaxation's first steps, and DFT finished it. No distortion of lower symmetry was looked for, except any that an order of spins or orbitals brings, so the crystal may be unstable against one.", "The hull is built from a list of measured and predicted phases of these elements, in the same method. Most of those were relaxed by a learned potential and then loosely by DFT, which in a few left the potential's cell as it was.", "In our tests the cohesive energies of 22 transition metals missed by 0.4 eV per atom on average, and a compound carries its elements' errors in proportion.", "The states at the Fermi level are averaged over about 0.1 eV.", "Our list of phases has no other structure of this formula, so none was compared."], "values": {"formation_energy_eV_per_atom": -0.457, "energy_above_hull_meV_per_atom": 34, "cohesive_energy_eV_per_atom": 3.79, "band_gap_eV": 0.0, "states_at_fermi_level_per_eV_per_atom": 0.77, "unenhanced_sommerfeld_coefficient_mJ_per_K2_per_mol_of_atoms": 1.81, "density_g_per_cm3": 6.74, "volume_Å3_per_atom": 27.75, "magnetic_order": "none", "dimensions_of_bonding": 3, "is_polar": false, "nearest_neighbours_Å": {"La–Ag": 3.3, "La–In": 3.3, "Y–Ag": 3.3}, "neighbours": {"La": "4 Ag at 3.30 Å, 4 In at 3.30 Å and 6 Y at 3.81 Å", "Y": "4 Ag at 3.30 Å, 4 In at 3.30 Å and 6 La at 3.81 Å", "Ag": "4 La at 3.30 Å and 4 Y at 3.30 Å", "In": "4 La at 3.30 Å and 4 Y at 3.30 Å"}, "shortest_distances_of_other_pairs_Å": {"Ag–In": 3.81}, "lowest_mixture_of_other_formulas": [{"formula": "La2Y3In4", "space_group": "P2_1/c", "share_of_atoms": 0.36, "formation_energy_eV_per_atom": -0.635, "structure_is_by_analogy": true}, {"formula": "La2Ag2In", "space_group": "Cmmm", "share_of_atoms": 0.3, "formation_energy_eV_per_atom": -0.447, "structure_is_by_analogy": true}, {"formula": "YAg", "space_group": "Pm-3m", "share_of_atoms": 0.26, "formation_energy_eV_per_atom": -0.323, "structure_is_from": "the Materials Project"}, {"formula": "La5In3", "space_group": "I4/mcm", "share_of_atoms": 0.08, "formation_energy_eV_per_atom": -0.547, "structure_is_by_analogy": true}], "energy_above_that_mixture_meV_per_atom": 34}, "structure": {"cell": {"a": 7.629}, "sites": [["La", "4a", 0, 0, 0], ["Y", "4b", 0.5, 0.5, 0.5], ["Ag", "4c", 0.25, 0.25, 0.25], ["In", "4d", 0.75, 0.75, 0.75]], "relaxed_in": "r²SCAN", "before_relaxation": {"source": "a calculated one from the Alexandria database", "space_group": "F-43m", "cell": {"a": 7.642}, "sites": [["La", "4a", 0, 0, 0], ["Y", "4b", 0.5, 0.5, 0.5], ["Ag", "4c", 0.25, 0.25, 0.25], ["In", "4d", 0.75, 0.75, 0.75]]}}, "notes_on_the_results": {"notes": ["The formation energy is relative to double hcp La, hcp Y (ferromagnetic in r²SCAN, unlike the real metal; the moments lower that metal by about 40 meV per Y atom), fcc Ag and tetragonal In.", "Weak moments appear on a coarse mesh of k-points, but the finest leaves only a net 0.11 μB in its cell of 4 atoms, which counts as a trace."]}, "run_times": {"relaxation_and_ground_state": ["The learned potential PET-MAD, first guess at the structure, which DFT may not use (4 atoms): 14 s on 4 vCPUs (Intel Xeon).", "r²SCAN single point, 8 runs: from 4 s (4 atoms, 7×7×7 k-mesh, light settings) to 25 s (8 atoms, 256 k-points, spin-polarised, light settings) on 4 vCPUs (AMD EPYC), summing to 89 s.", "r²SCAN relaxation (4 atoms, 7×7×7 k-mesh, spin-polarised, 4 steps): 13 s on 4 vCPUs (AMD EPYC).", "r²SCAN relaxation (4 atoms, 2,000 k-points, spin-polarised, 3 steps): 12 s on 16 vCPUs (AMD EPYC).", "r²SCAN single point with band energies (4 atoms, 432 k-points, bands at 72 k-points): 7 s on 4 vCPUs (AMD EPYC).", "Together these used 11 vCPU-minutes."]}}